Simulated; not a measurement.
{"formula": "CdZn3Se4", "space_group": "P-43m", "property": "phonon spectrum", "method": {"name": "harmonic phonons by finite displacements in r²SCAN", "program": "The DFT code for the forces and phonopy 4.13 for the interpolation, with our own scripts for the force constants and sums", "known_error": "In our tests of r²SCAN on insulators without moments, the highest optical frequency at Γ, without any longitudinal shift, was typically 1.3% from the measured one (91 crystals) and the entropy at 298 K 1.2% (62), with nine in ten within about 6 and 4%, but one soft polar mode was 30% too low."}, "notes": ["The force constants are from frozen waves at 5 distinct wavevectors, on a superlattice that is at least 16 Å across.", "The LO–TO splitting is from Born charges and ε∞ found by perturbation theory with r²SCAN.", "The optical frequencies at Γ are without the shift of the longitudinal modes.", "The sums over the modes are given whether or not the crystal survives to each temperature, and leave out anharmonicity and thermal expansion.", "An instability between the calculated wavevectors could be missed, as could a weak one to a uniform strain.", "The Debye temperature is that of a Debye spectrum with the same mean frequency, and can lie far from the usual one, which rests on the sound waves.", "The dispersion's lines are in the reciprocal axes of the conventional cell, and run from Γ up to the wave that doubles the primitive cell. A point with * is interpolated, which is least sure for the lowest branches, and can make a real mode imaginary. At ζ = 0 the longitudinal modes have their shift for that direction.", "The remaining notes are on the crystal's structure and ground state.", "The gap in r²SCAN is typically 20 to 30% too narrow, by our tests."], "caution": "The crystal's structure or ground state is in some doubt; see the notes after the results.", "values": {"has_imaginary_modes": false, "highest_frequency_cm-1": 237, "optical_frequencies_at_gamma_cm-1": [56, 56, 56, 70, 70, 70, 180, 180, 180, 186, 186, 194, 194, 194, 194, 195, 195, 195, 206, 206, 206], "highest_longitudinal_frequency_at_gamma_cm-1": 237, "frequencies_at_zone_boundary_cm-1": {"R": [44, 44, 44, 52, 52, 53, 53, 53, 156, 156, 156, 171, 192, 192, 192, 194, 194, 194, 202, 202, 202, 203, 203, 210], "X": [49, 49, 59, 59, 67, 80, 87, 87, 106, 110, 166, 166, 175, 177, 192, 192, 194, 194, 206, 206, 206, 213, 228, 228], "M": [50, 50, 58, 58, 71, 81, 81, 84, 130, 133, 133, 144, 190, 190, 190, 191, 194, 194, 204, 205, 212, 213, 213, 223]}, "dispersion_cm-1": {"(ζ, 0, 0)": {"ζ = 0": [0, 0, 0, 56, 56, 56, 70, 70, 70, 180, 180, 182, 186, 186, 194, 194, 194, 195, 195, 195, 204, 206, 206, 237], "ζ = 1/8*": [16, 16, 29, 58, 58, 58, 72, 72, 72, 169, 178, 178, 183, 187, 194, 194, 195, 195, 198, 200, 206, 206, 208, 236], "ζ = 1/4*": [30, 30, 56, 61, 61, 63, 75, 77, 77, 150, 174, 174, 179, 183, 192, 192, 195, 195, 202, 206, 206, 208, 216, 234], "ζ = 3/8*": [43, 43, 61, 61, 65, 79, 84, 84, 84, 130, 168, 168, 176, 179, 192, 192, 194, 194, 205, 206, 206, 212, 223, 232], "ζ = 1/2": [49, 49, 59, 59, 67, 80, 87, 87, 106, 110, 166, 166, 175, 177, 192, 192, 194, 194, 206, 206, 206, 213, 228, 228]}, "(ζ, ζ, 0)": {"ζ = 0": [0, 0, 0, 56, 56, 56, 70, 70, 70, 180, 180, 182, 186, 186, 194, 194, 194, 195, 195, 195, 204, 206, 206, 237], "ζ = 1/8*": [15, 26, 43, 57, 60, 60, 71, 73, 76, 165, 169, 177, 184, 188, 193, 194, 195, 197, 199, 201, 206, 208, 209, 235], "ζ = 1/4*": [30, 48, 59, 63, 67, 72, 79, 80, 86, 145, 150, 167, 183, 189, 193, 193, 195, 198, 201, 201, 210, 214, 214, 229], "ζ = 3/8*": [44, 56, 60, 66, 67, 76, 80, 85, 111, 134, 139, 154, 187, 190, 192, 192, 194, 197, 202, 203, 212, 213, 217, 222], "ζ = 1/2": [50, 50, 58, 58, 71, 81, 81, 84, 130, 133, 133, 144, 190, 190, 190, 191, 194, 194, 204, 205, 212, 213, 213, 223]}, "(ζ, ζ, ζ)": {"ζ = 0": [0, 0, 0, 56, 56, 56, 70, 70, 70, 180, 180, 182, 186, 186, 194, 194, 194, 195, 195, 195, 204, 206, 206, 237], "ζ = 1/8*": [21, 21, 55, 58, 58, 66, 70, 77, 77, 164, 164, 169, 188, 188, 194, 194, 194, 197, 199, 199, 208, 210, 210, 234], "ζ = 1/4": [38, 38, 57, 57, 67, 70, 83, 83, 106, 146, 146, 156, 190, 190, 193, 195, 195, 197, 198, 198, 211, 213, 213, 227], "ζ = 3/8*": [45, 45, 54, 54, 58, 58, 67, 67, 140, 149, 149, 161, 190, 190, 194, 195, 195, 195, 200, 200, 208, 208, 208, 216], "ζ = 1/2": [44, 44, 44, 52, 52, 53, 53, 53, 156, 156, 156, 171, 192, 192, 192, 194, 194, 194, 202, 202, 202, 203, 203, 210]}}, "density_of_states": {"bin_width_cm-1": 20, "percent_of_modes": [0, 2, 12, 15, 6, 2, 4, 7, 3, 27, 19, 4]}, "mean_frequency_cm-1": 145, "mean_frequency_by_element_cm-1": {"Cd": 106, "Zn": 141, "Se": 157}, "debye_temperature_of_the_mean_frequency_K": 277, "widest_gap_cm-1": 0, "zero_point_energy_meV_per_atom": 26.9, "vibrational_free_energy_meV_per_atom": {"50 K": 26, "100 K": 21, "200 K": -2, "298 K": -36, "600 K": -184, "1000 K": -440}, "vibrational_entropy_J_per_K_mol_atoms": {"50 K": 5.5, "100 K": 14.6, "200 K": 28.6, "298 K": 37.9, "600 K": 54.9, "1000 K": 67.6}, "isochoric_heat_capacity_J_per_K_mol_atoms": {"50 K": 9.0, "100 K": 17.2, "200 K": 22.5, "298 K": 23.8, "600 K": 24.6, "1000 K": 24.8}, "isochoric_specific_heat_at_298_K_J_per_g_K": 0.305, "mean_on_site_force_constant_N_per_m": {"Cd": 100, "Zn": 92, "Se": 132}, "rms_displacement_along_one_axis_at_298_K_Å": {"Cd": 0.125, "Zn": 0.119, "Se": 0.104}, "rms_displacement_along_one_axis_at_0_K_Å": {"Cd": 0.045, "Zn": 0.049, "Se": 0.043}}, "structure": {"cell": {"a": 5.783}, "sites": [["Cd", "1a", 0, 0, 0], ["Zn", "3c", 0, 0.5, 0.5], ["Se", "4e", 0.2615, 0.2615, 0.2615]], "relaxed_in": "r²SCAN", "starting_structure": "a calculated one from the Materials Project"}, "ground_state": {"method": "r²SCAN", "program": "dft", "energy_above_hull_meV_per_atom": 14, "magnetic_order": "none"}, "notes_on_the_results": {"notes": ["The zone's boundary is listed only where a wave doubles the cell. The softest mode there has 53% of its kinetic energy on Cd, 36% on Se and 11% on Zn. Cd moves furthest.", "The spectrum has no gap wider than 6 cm⁻¹.", "The remaining notes are on the crystal's structure and ground state.", "Learned potentials relaxed some other structures of this formula and put them higher, and DFT didn't calculate them, so one may still be lower."]}, "run_times": {"this_property": ["r²SCAN single point, 5 runs (8 atoms, 128 k-points): 12 to 27 s each on 4 vCPUs (AMD EPYC), summing to 1.8 min.", "r²SCAN single point, 16 runs: from 13 s (16 atoms, 64 k-points) to 36 s (32 atoms, 32 k-points) on 16 vCPUs (AMD EPYC), summing to 5.9 min.", "r²SCAN DFPT permittivity and Born charges with their ground state (8 atoms, 5×5×5 k-mesh, 7×7×7 k-mesh for the density and further k-points of its own for the field's response): 71 s on 4 vCPUs (AMD EPYC).", "phonopy, phonon spectrum and thermal properties from given force constants (8 atoms): 2 s on 4 vCPUs (AMD EPYC).", "phonopy, phonon density of states from given force constants (8 atoms): 2 s on 4 vCPUs (AMD EPYC).", "phonopy, phonon dispersion from given force constants (8 atoms): 1 s on 4 vCPUs (AMD EPYC).", "Together these used 1.8 vCPU-hours."]}}